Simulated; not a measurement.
{"formula": "Ti3Fe5P4", "space_group": "Pm", "property": "relaxed structure and formation energy", "method": {"name": "r²SCAN", "program": "dft", "known_error": "On magnetic metals in our tests, it missed measured formation enthalpies by 0.08 eV per atom and volumes by 2% on average. Its competing phases and elements may have used any of our builds. Put on one zero, their energies agreed within 0.13 meV per atom in nine of ten, but about one magnetic run in fifty ended in another state."}, "notes": ["A learned potential took the relaxation's first steps, and DFT finished it. No distortion of lower symmetry was looked for, except any that an order of spins or orbitals brings, so the crystal may be unstable against one.", "The hull is built from a list of measured and predicted phases of these elements, in the same method. Most of those were relaxed by a learned potential and then loosely by DFT, which in a few left the potential's cell as it was.", "In our tests the cohesive energies of 22 transition metals missed by 0.4 eV per atom on average, and a compound carries its elements' errors in proportion.", "The states at the Fermi level are averaged over about 0.1 eV.", "A label such as Ti1 counts that element's sites, in the structure's order.", "The formation energy is relative to ω-Ti (lower in r²SCAN than its usual form), ferromagnetic bcc Fe and black P (measured enthalpies usually start from red P or else from white P, which lies higher).", "Our list of phases has no other structure of this formula, so none was compared.", "The relaxed crystal is itself among the listed phases, one from the Materials Project.", "r²SCAN puts the magnetic metals Cr, Fe and Co too low in energy beside many of their compounds, so one that has been made can seem unstable, most of all where that element is among its competing phases. In our tests, the formation energies of CoSb, Co₂P, Zr₂Co, HfCo₂, FeGe, FeSi and Cr₃Si lay about 0.1 to 0.2 eV per atom above measured ones, but those of Pt's alloys with Cr or Fe (CrPt₃, FePt, FePt₃ and Fe₃Pt) lay about as far below.", "In square sheets of Fe in tetrahedra, r²SCAN gives moments that are too large, and often a gap. Real crystals with such sheets are mostly metals, with smaller moments or, as in FeSe and LiFeAs, no magnetic order.", "r²SCAN can give a metal moments that are too large, or that the real one lacks, and can choose the wrong order."], "structure": {"cell": {"a": 6, "b": 3.522, "c": 6.914, "beta": 91.83}, "sites": [["Ti", "1a", 0, 0, 0], ["Ti", "1a", 0.4959, 0, 0.8483], ["Ti", "1b", 0.5548, 0.5, 0.4867], ["Fe", "1a", 0.3829, 0, 0.2266], ["Fe", "1a", 0.8883, 0, 0.6058], ["Fe", "1b", 0.0582, 0.5, 0.3303], ["Fe", "1b", 0.1662, 0.5, 0.7283], ["Fe", "1b", 0.673, 0.5, 0.1131], ["P", "1a", 0.2595, 0, 0.5266], ["P", "1a", 0.7559, 0, 0.2911], ["P", "1b", 0.3026, 0.5, 0.0515], ["P", "1b", 0.788, 0.5, 0.8071]], "relaxed_in": "r²SCAN", "before_relaxation": {"source": "a calculated one from the Materials Project", "space_group": "Pm", "cell": {"a": 5.929, "b": 3.574, "c": 6.777, "beta": 90.33}, "sites": [["Ti", "1a", 0, 0, 0], ["Ti", "1a", 0.4934, 0, 0.8526], ["Ti", "1b", 0.5412, 0.5, 0.4888], ["Fe", "1a", 0.3739, 0, 0.235], ["Fe", "1a", 0.8723, 0, 0.6107], ["Fe", "1b", 0.0463, 0.5, 0.3413], ["Fe", "1b", 0.1697, 0.5, 0.7324], ["Fe", "1b", 0.6668, 0.5, 0.1109], ["P", "1a", 0.2401, 0, 0.5432], ["P", "1a", 0.7485, 0, 0.2964], ["P", "1b", 0.2954, 0.5, 0.0561], ["P", "1b", 0.795, 0.5, 0.7965]]}}, "values": {"formation_energy_eV_per_atom": -0.805, "energy_above_hull_meV_per_atom": 27, "cohesive_energy_eV_per_atom": 5.05, "band_gap_eV": 0.0, "states_at_fermi_level_per_eV_per_atom": 0.42, "unenhanced_sommerfeld_coefficient_mJ_per_K2_per_mol_of_atoms": 1.0, "density_g_per_cm3": 6.22, "volume_Å3_per_atom": 12.17, "magnetic_order": "antiferromagnetic", "kind_of_order_is_decided_in_this_method": true, "net_moment_μB_per_formula_unit": 0.0, "dimensions_of_bonding": 3, "is_polar": true, "nearest_neighbours_Å": {"Fe–P": 2.18, "Ti–P": 2.51}, "neighbours": {"Ti1": "5 P (3 at 2.53 and 2 at 2.55 Å), 8 Fe at 2.74 to 2.90 Å and 2 Ti at 3.17 and 3.19 Å", "Ti2": "5 P (2 at 2.51, 2 at 2.55 and 1 at 2.60 Å), 6 Fe at 2.72 to 2.93 Å and 4 Ti (2 at 3.09, 1 at 3.17 and 1 at 3.19 Å) [1 more P at 3.39 Å]", "Ti3": "5 P (2 at 2.52, 2 at 2.55 and 1 at 2.58 Å), 7 Fe at 2.70 to 3.14 Å and 2 Ti at 3.09 Å [1 more P at 3.32 Å]", "Fe1": "4 P (2 at 2.18, 1 at 2.23 and 1 at 2.27 Å), 4 Fe (2 at 2.61 and 2 at 2.74 Å) and 4 Ti (2 at 2.70, 1 at 2.72 and 1 at 2.74 Å) [FeP₄ tetrahedron, angles 100 to 116°]", "Fe2": "4 P (1 at 2.29, 1 at 2.31 and 2 at 2.34 Å), 4 Fe (2 at 2.55 and 2 at 2.81 Å) and 4 Ti (2 at 2.77, 1 at 2.79 and 1 at 2.93 Å) [FeP₄ tetrahedron, angles 95 to 119°]", "Fe3": "5 P (1 at 2.46, 2 at 2.51 and 2 at 2.54 Å), 6 Fe (1 at 2.72, 2 at 2.74 and 3 at 2.81 Å) and 3 Ti (2 at 2.90 and 1 at 3.14 Å)", "Fe4": "4 P (2 at 2.33, 1 at 2.35 and 1 at 2.36 Å), 3 Fe (2 at 2.55 and 1 at 2.81 Å) and 5 Ti (2 at 2.76, 2 at 2.78 and 1 at 2.91 Å) [FeP₄ tetrahedron, angles 95 to 119°]", "Fe5": "4 P (2 at 2.20 and 2 at 2.25 Å), 3 Fe (2 at 2.61 and 1 at 2.72 Å) and 5 Ti (1 at 2.70, 2 at 2.73 and 2 at 2.77 Å) [FeP₄ tetrahedron, angles 99 to 117°]", "P1": "6 Fe at 2.23 to 2.51 Å and 3 Ti (2 at 2.52 and 1 at 2.60 Å)", "P2": "6 Fe at 2.20 to 2.54 Å and 3 Ti (1 at 2.53 and 2 at 2.55 Å)", "P3": "5 Fe at 2.18 to 2.46 Å and 4 Ti at 2.55 Å", "P4": "4 Fe (1 at 2.25, 2 at 2.34 and 1 at 2.35 Å) and 5 Ti (2 at 2.51, 2 at 2.53 and 1 at 2.58 Å)"}, "lowest_mixture_of_other_formulas": [{"formula": "TiFeP", "space_group": "P-62m", "share_of_atoms": 0.75, "formation_energy_eV_per_atom": -1.001, "structure_is_from": "the Materials Project"}, {"formula": "Fe3P", "space_group": "I-4", "share_of_atoms": 0.167, "formation_energy_eV_per_atom": -0.264, "structure_is_from": "the Materials Project"}, {"formula": "FeP", "space_group": "Pnma", "share_of_atoms": 0.083, "formation_energy_eV_per_atom": -0.45, "structure_is_from": "the Materials Project"}], "energy_above_that_mixture_meV_per_atom": 27}, "notes_on_the_results": {"notes": ["Through its 5 P, Ti1 shares edges with 4 Ti and 8 Fe, and corners with 8 Ti (Ti–P–Ti 135 to 140°) and 8 Fe. Through its 5 P, Ti2 shares edges with 6 Ti and 6 Fe, and corners with 4 Ti (Ti–P–Ti 137 to 140°) and 12 Fe. Through its 5 P, Ti3 shares edges with 4 Ti and 8 Fe, and corners with 4 Ti (Ti–P–Ti 135 to 136°) and 12 Fe. Through its 4 to 5 P, each Fe shares edges with 4 to 5 Ti and 3 to 8 Fe, and corners with 5 to 8 Ti and 8 to 11 Fe (Fe–P–Fe 98 to 140°).", "Against the structure on which the magnetic orders were first compared, the lowest one's relaxation shifts atoms by up to 0.04 Å."]}, "run_times": {"relaxation_and_ground_state": ["r²SCAN single point (12 atoms, 60 k-points, spin-polarised): 4.2 min on 4 vCPUs (AMD EPYC).", "r²SCAN single point (12 atoms, 280 k-points, spin-polarised, light settings): 61 s on 16 vCPUs (AMD EPYC).", "r²SCAN relaxation, 10 runs: from 20 s (12 atoms, 252 k-points, 7 steps) to 5.5 min (24 atoms, 128 k-points, spin-polarised, 13 steps) on 16 vCPUs (AMD EPYC), summing to 14 min.", "r²SCAN single point (12 atoms, 320 k-points, light settings): 25 s on 4 vCPUs (AMD EPYC).", "r²SCAN single point, 51 runs (spin-polarised): from 17 s (12 atoms, 280 k-points, light settings) to 2.2 min (24 atoms, 180 k-points, light settings) on 16 vCPUs, summing to 41 min.", "r²SCAN single point with band energies (24 atoms, 294 k-points, bands at 226 k-points, spin-polarised): 2.9 min on 16 vCPUs (AMD EPYC).", "Together these used 16 vCPU-hours."]}}